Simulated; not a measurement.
{"formula": "ScAl", "space_group": "Pm-3m", "property": "relaxed structure and ground state", "method": {"name": "optB86b-vdW", "program": "VASP 6.6.1", "in_general": "The crystal is relaxed with density functional theory in VASP, a plane-wave PAW code, using optB86b-vdW, a nonlocal van der Waals functional, with spin. DFT starts from a learned potential's guess (PET-MAD or PET-OMat) where that lies near the starting structure, and from the starting structure too where the guess goes far. A few collinear magnetic orders are tried wherever a moment survives, and the relaxation keeps the starting symmetry unless such an order lowers it. All this is at 0 K, for perfectly ordered crystals, without zero-point energy, spin–orbit coupling or a Hubbard U. VASP gives the energies, forces and stresses, and our own optimiser moves the atoms and the cell, with the stress corrected for the finite cutoff."}, "values": {"volume_Å3_per_atom": 18.96, "density_g_per_cm3": 3.15, "formation_energy_eV_per_atom": -0.476, "band_gap_eV": 0.0, "magnetic_order": "none"}, "structure": {"cell": {"a": 3.359}, "sites": [["Sc", "1a", 0, 0, 0], ["Al", "1b", 0.5, 0.5, 0.5]], "relaxed_in": "optB86b-vdW", "starting_structure": "a calculated one from the Materials Project", "before_relaxation": {"space_group": "Pm-3m", "cell": {"a": 3.37}, "sites": [["Sc", "1a", 0, 0, 0], ["Al", "1b", 0.5, 0.5, 0.5]]}}, "notes_on_the_results": {"notes": ["Relaxed ScAl: space group Pm-3m, 2 atoms in the primitive cell, 18.96 Å³ per atom, 3.15 g/cm³", "Neighbours: Sc has 8 Al at 2.91 Å and 6 Sc at 3.36 Å. Al has 8 Sc at 2.91 Å [cube]. The shortest Al–Al distance is 3.36 Å.", "Formation energy: −0.476 eV per atom, from hcp Sc (space group P6_3/mmc) and fcc Al (space group Fm-3m).", "Magnetism: no moments. No lower state came from starting with parallel spins.", "Band gap (optB86b-vdW): none, so it is a metal. The density of states at the Fermi level, averaged over about 0.1 eV, is 0.39 per eV per atom."]}, "run_times": {"this_calculation": ["VASP, optB86b-vdW single point, 3 runs (2 atoms, light settings): from 12 s (11×11×11 k-mesh) to 6.6 min (108 k-points, spin-polarised) on 16 vCPUs (AMD EPYC), summing to 7.0 min.", "The learned potential PET-OMat, finite-difference Hessian to precondition DFT's relaxation, 2 runs (2 atoms): 9 to 10 s each on 4 vCPUs (AMD EPYC).", "VASP, optB86b-vdW relaxation, 2 runs (2 atoms, 3 steps): 37 s (1,372 k-points) and 38 s (2,916 k-points) on 16 vCPUs (AMD EPYC).", "VASP, optB86b-vdW single point with band energies (2 atoms, 1,024 k-points, bands at 118 k-points): 19 s on 16 vCPUs (AMD EPYC).", "Together these used 2.3 vCPU-hours."]}}